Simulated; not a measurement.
{"property": "capture of carriers at a defect's level", "host": "wurtzite AlN", "formula": "AlN", "space_group": "P6_3mc", "defect": "Ru on a site of Al", "symbol": "Ru_Al", "level": "(+1/0)", "series": ["Capture at the levels of Ru_Al in wurtzite AlN", "Capture at the (+1/0) level of Ru_Al in wurtzite AlN, alone and with a neighbouring defect", "Capture at the (+1/0) level of defects on a site of Al in wurtzite AlN", "Capture at the (+1/0) level of Ru on a cation's site, in several hosts"], "method": "Every value is calculated by DFT, and not measured, in our plane-wave PAW DFT code. Each is under its method's name: the screened hybrid HSE06; DD-r²SCAN, which is r²SCAN with a share of 1/ε∞ = 0.236 of unscreened exact exchange; the middle-range hybrid HISS; or plain r²SCAN, whose gap is too narrow. The cell has 160 sites, on r²SCAN's lattice, with one mean-value k-point and smooth cutoffs centred on 480 eV (HSE06 and HISS) and 510 eV (DD-r²SCAN and r²SCAN). Each charge's start came from a search of many sites, shapes and spins in r²SCAN and HSE06. HSE06 relaxed those starts. To find two states that a downhill path joins, one charge's structure is then given the other charge and relaxed. Each method relaxed both states at those spins, and followed each along the line through the minima, with closed shells kept unpolarised. Lower electronic states were searched for at both minima's structures, and not at the other points. The points take a looser SCF tolerance than the default, which moved a test's energy by under 0.2 meV. Where the carrier leaves its orbital on the defect, the difference of the two curves is extended as a straight line. Levels have Kumagai and Oba's correction (Phys. Rev. B 89, 195205), and count from that method's own band edges. The ions beyond the cell are added, as a second vibration that a point charge displaces, to the relaxation energies, Huang–Rhys factors, light, barriers and cross-sections. Cross-sections follow Alkauskas, Yan and Van de Walle (Phys. Rev. B 90, 075202), on each method's anharmonic curves. All take HSE06's electron–phonon coupling with the bands within 26 meV of the edge, uncorrected for the cell's charge, and a point charge's Sommerfeld factor at HSE06's harmonic mean mass. That analysis is by our own code. There is no spin–orbit coupling, dispersion term, vibrational entropy or narrowing of the gap by vibrations.", "lab_check": {"result": "This kind missed most of the marks that were set before it was compared with measurements. Only its levels passed. The figures are HSE06's, mostly for Si, Ge and GaN, and no gate oxide or silicon nitride was checked.", "levels": "Passed in HSE06 and DD-r²SCAN, and missed in the other two. 55 of 57 were found, and missed by 0.13 eV on average (10% of the gap), and by up to 0.67. DD-r²SCAN's missed by 0.13, HISS's by 0.18 and r²SCAN's by 0.28. Differences within a host missed by 0.14 eV, which is 90% of their mean size, though those over 0.2 eV had the right sign in 93% of pairs. The only three in oxides (Ga₂O₃ and ZnO) were all about 0.4 eV too shallow (34 to 71% of their depth). HSE06's gaps of GaN and AlN are 8% too narrow, and the other hybrids' 5 to 16% too wide. Oxides' gaps may be further off.", "relaxation_energies": "Missed. 20 were too large by 0.17 eV on average (53% of the measured mean), as an offset and not a factor, and the other hybrids' were larger still. In GaN about 0.07 eV of that comes from how the measured ones are defined. Changes within a host were good to 28%, and those over 0.1 eV had the right sign in 96% of pairs. Ten phonon energies were 37% too low, largely as they leave out the ions beyond the cell.", "light": "Missed. All 16 energies were too low, by 0.45 eV on average (17%; DD-r²SCAN's missed by 12% and HISS's by 11%) and by up to 1.3 in ZnO, though changes over 0.2 eV within a host all had the right sign. Ten widths in GaN were within 11% on average, but their order was unreliable.", "cross_sections": "Missed badly. 30 of 44 got a value. The 16 that release under three times their relaxation energy were off by a median factor of 10, and by up to 10⁵. The other 14 were off by a median factor of about 6,000, and by up to 10¹⁰ or more, nearly all too low, as were all 7 at attractive centres.", "barriers": "Missed. The cross-sections' own had a value for only 11, which missed by 0.02 eV on average, or as much as their size. Of the 16 classical barriers on the curves, 8 were under 0.1 eV, and the rest were 0.12 to 2.3 eV. So a high barrier or a small cross-section here doesn't show that the real capture is slow."}, "known_error": "A random sample, of 69 levels of 25 defects, was repeated in HSE06 in a cell about twice as large, at one k-point. In gaps over 2 eV the levels moved by 0.3% of the gap on average, the relaxation energies by 1.5% of their mean and the barriers by 5% of theirs. In narrower gaps those were 1.3%, 7% and 27%, the last mostly in a few cases. Cross-sections typically moved under twofold, but at worst by over 10⁵ (in Ge). By the later, fuller set of those repeats, about one in nine distances between the minima, and one in seven Huang–Rhys factors, moved by 10% or more. Searching 26 crossings in all coordinates changed their barriers by about 20% of their mean, and lowered 5 by over 0.1 eV. In a small cell, VASP's HSE06 repeated 172 sums of the two relaxation energies to 0.3% of their mean in the wider gaps, and to 0.5% in the narrower. In one more it ended in another electronic state, and was 55% higher. A barrier that rests on an extended curve is rough. Searching 47 defects again, with three times the random moves, found a state that was over 0.1 eV lower at 5 of their 154 stable charges (3%), all in oxides.", "definitions": "Q is the mass-weighted distance along the straight line from the higher charge's minimum (x = 0) to the lower's (x = 1). A charge's relaxation energy is its energy at the other's structure above its own minimum. Its phonon energy is from the cell's curvature along Q about that minimum, and its Huang–Rhys factor counts the phonons in its relaxation. A barrier on the curves is the least classical energy at which the two states meet, with the carrier at its band's edge. Tunnelling or a crossing off the line can make a real activation energy far lower, and a repulsive centre's field adds to it. Marcus's is (released − λ)²/4λ, for the mean relaxation energy λ, where the two are within twofold. A capture is inverted if it releases more than the final charge's relaxation energy. Light's energies are vertical ones, between the level and that band's edge. They're given where they lie in the gap and both charges keep the carrier on the defect, and don't show that it glows. A width is at half height, for a Gaussian. It takes one vibration along the line for all those in the cell, and so is narrower than they would give wherever soft and stiff ones both take part. A cross-section is for direct capture by many phonons alone, into one final structure, and is the coefficient over √(3kT/m), with the density-of-states mass. It leaves out capture through excited or hydrogen-like states, other vibrations, Auger capture and light, so a real one can be far larger. The carrier is taken to be in its band, though many oxides trap holes by themselves. A host's atom between the sites, with an empty site beside it, has sometimes just swung aside by about 1 Å, with its bonds whole. A small v is a vacancy.", "band_gap_eV": {"HSE06": 5.59, "DD-r²SCAN": 6.65, "HISS": 6.62, "r²SCAN": 4.91}, "level_above_valence_band_eV": {"HSE06": 2.77, "DD-r²SCAN": 3.14, "HISS": 3.05, "r²SCAN": 2.31}, "distance_between_the_minima_u½Å": {"HSE06": 1.3, "DD-r²SCAN": 1.17, "HISS": 1.25, "r²SCAN": 1.21}, "longest_move_of_an_atom_Å": {"HSE06": 0.16, "DD-r²SCAN": 0.16, "HISS": 0.16, "r²SCAN": 0.15}, "part_of_each_relaxation_energy_from_ions_beyond_the_cell_eV": 0.2, "states": [{"charge": 1, "net_spin_μB": 0, "structure_in_HSE06": "One Ru lies on a 4-fold site of Al, with 4 N at 1.93 to 2.04 Å.", "relaxation_energy_eV": {"HSE06": 0.78, "DD-r²SCAN": 0.82, "HISS": 0.85, "r²SCAN": 0.72}, "phonon_energy_meV": {"HSE06": 54, "DD-r²SCAN": 63, "HISS": 60, "r²SCAN": 56}, "Huang_Rhys_factor": {"HSE06": 12.0, "DD-r²SCAN": 12.0, "HISS": 13.0, "r²SCAN": 11.0}}, {"charge": 0, "net_spin_μB": 1, "structure_in_HSE06": "One Ru lies on a 4-fold site of Al, with 4 N at 2.01 to 2.10 Å.", "relaxation_energy_eV": {"HSE06": 0.78, "DD-r²SCAN": 0.83, "HISS": 0.87, "r²SCAN": 0.73}, "phonon_energy_meV": {"HSE06": 53, "DD-r²SCAN": 61, "HISS": 59, "r²SCAN": 55}, "Huang_Rhys_factor": {"HSE06": 13.0, "DD-r²SCAN": 12.0, "HISS": 13.0, "r²SCAN": 11.0}}], "electron_capture": {"reaction": "Ru_Al(+1) + e⁻ → Ru_Al(0)", "centre": "attractive", "energy_released_eV": {"HSE06": 2.82, "DD-r²SCAN": 3.5, "HISS": 3.56, "r²SCAN": 2.6}, "barrier_rests_on_an_extended_curve_in": "HSE06, DD-r²SCAN, HISS and r²SCAN", "Marcus's_barrier_eV": {"HSE06": 1.34, "DD-r²SCAN": 2.17, "HISS": 2.13, "r²SCAN": 1.2}, "emitted_light_eV": {"HSE06": 2.04, "DD-r²SCAN": 2.67, "HISS": 2.7, "r²SCAN": 1.86}, "its_width_at_0_K_eV": {"HSE06": 0.54, "DD-r²SCAN": 0.59, "HISS": 0.59, "r²SCAN": 0.53}, "absorbed_light_that_frees_the_carrier_eV": {"HSE06": 3.6, "DD-r²SCAN": 4.32, "HISS": 4.42, "r²SCAN": 3.32}, "doubts_on_the_cross_section": "In HSE06 the capture releases over three times its relaxation energy, where one vibration gives far too little, and other routes usually take over. An attractive centre often captures much faster through its hydrogen-like states.", "direct_multiphonon_cross_section_at_300_K_cm²": {"HSE06": 8.3e-23, "DD-r²SCAN": "under 1e-24", "HISS": "under 1e-24", "r²SCAN": 8.8e-22}, "in_HSE06": {"coupling_eV_per_u½Å": 0.036, "coupling_taken_at": "Ru_Al(0)", "Sommerfeld_factor_at_300_K": 11.0, "coefficient_at_300_K_cm³_per_s": 1.8e-15, "cross_section_cm²": {"150 K": 4.6e-23, "450 K": 3.6e-22}, "its_activation_energy_near_300_K_eV": 0.06}}, "hole_capture": {"reaction": "Ru_Al(0) + h⁺ → Ru_Al(+1)", "centre": "neutral", "energy_released_eV": {"HSE06": 2.77, "DD-r²SCAN": 3.14, "HISS": 3.05, "r²SCAN": 2.31}, "Marcus's_barrier_eV": {"HSE06": 1.28, "DD-r²SCAN": 1.63, "HISS": 1.4, "r²SCAN": 0.86}, "emitted_light_eV": {"HSE06": 2.0, "DD-r²SCAN": 2.33, "HISS": 2.2, "r²SCAN": 1.59}, "its_width_at_0_K_eV": {"HSE06": 0.54, "DD-r²SCAN": 0.57, "HISS": 0.57, "r²SCAN": 0.52}, "absorbed_light_that_frees_the_carrier_eV": {"HSE06": 3.55, "DD-r²SCAN": 3.98, "HISS": 3.92, "r²SCAN": 3.04}, "doubts_on_the_cross_section": "In HSE06 the capture releases over three times its relaxation energy, where one vibration gives far too little, and other routes usually take over. The coupling along the line is very weak, as it is where symmetry forbids it, so other vibrations, or a band just past the edge, may carry the capture.", "direct_multiphonon_cross_section_at_300_K_cm²": {"HSE06": "under 1e-24", "DD-r²SCAN": "under 1e-24", "HISS": "under 1e-24", "r²SCAN": 7.7e-24}, "in_HSE06": {"coupling_eV_per_u½Å": 0.0013, "coupling_taken_at": "Ru_Al(+1)", "Sommerfeld_factor_at_300_K": 1.0}}, "agreement_between_methods": {"the_level_lies": {"in the gap's lower half": "HSE06, DD-r²SCAN, HISS and r²SCAN"}, "the_lower_barrier_on_the_curves_is": {"the electron's": "HSE06", "the hole's": "DD-r²SCAN, HISS and r²SCAN"}, "the_electron's_capture_is": {"inverted": "HSE06, DD-r²SCAN, HISS and r²SCAN"}, "the_hole's_capture_is": {"inverted": "HSE06, DD-r²SCAN, HISS and r²SCAN"}, "range_of_λ_among_the_hybrids_as_percent_of_its_mean": 10}, "atoms_in_HSE06": {"orbital_that_takes_the_carrier": "By Löwdin's projections at x = 0.5 and one k-point, which can make like atoms differ, it has 54% on Ru1 (mostly d), 15% on N3 (mostly p), 8% on N2 (mostly p) and 7% on N1 (mostly p), and 1% on the half of the atoms that is furthest from the defect.", "bonds_and_near_distances_that_change_most_Å_from_+1_to_0": ["N3–Ru1 1.931 → 2.018", "N2–Ru1 1.930 → 2.016", "N1–Ru1 1.929 → 2.013", "N2–Al1 1.916 → 1.849", "N3–Al3 1.915 → 1.850", "Al2–N1 1.916 → 1.853"], "columns": "atom | place at x = 0, in Å from the defect's middle | move to x = 1, in Å | moments at x = 0 and 1, in μB | Bader charges likewise", "nearest_atoms": ["Ru1 | 0.00 0.00 0.00 | 0.01 -0.06 -0.05 | 0.00 0.67 | 1.30 1.07", "N1 | -1.63 0.94 -0.44 | -0.03 0.07 0.00 | 0.00 0.05 | -2.00 -2.12", "N2 | 1.63 0.94 -0.44 | 0.04 0.07 0.00 | 0.00 0.05 | -2.00 -2.13", "N3 | 0.00 -1.88 -0.44 | -0.01 -0.15 -0.01 | 0.00 0.06 | -2.00 -2.19", "N4 | 0.00 0.00 2.04 | 0.00 -0.01 0.01 | 0.00 0.01 | -2.07 -2.15", "Al1 | 1.57 2.75 0.19 | -0.01 0.00 -0.01 | 0.00 0.02 | 2.48 2.48", "Al2 | -1.57 2.75 0.19 | 0.01 0.00 -0.01 | 0.00 0.02 | 2.48 2.48", "Al3 | -1.59 -2.73 0.19 | 0.01 -0.02 0.00 | 0.00 0.01 | 2.48 2.48"]}, "curves_in_HSE06": {"columns": "x | Q in u½Å | the cell's energy in eV above its own minimum, of Ru_Al(+1) | of Ru_Al(0). Brackets mark a point that the curve leaves out, as one charge's electrons are changing their state there or before it, and a dash one that wasn't obtained.", "points": ["-2.04 | -2.66 | 2.601 | –", "-1.51 | -1.96 | 1.403 | –", "-0.99 | -1.29 | 0.604 | –", "-0.49 | -0.63 | 0.144 | (1.210)", "0.00 | 0.00 | 0.000 | 0.581", "0.25 | 0.33 | 0.037 | 0.327", "0.50 | 0.65 | 0.147 | 0.145", "0.75 | 0.98 | 0.327 | 0.036", "1.00 | 1.30 | 0.577 | 0.000", "1.49 | 1.94 | 1.258 | 0.138", "2.02 | 2.64 | 2.266 | 0.596", "2.58 | 3.36 | 3.579 | 1.394", "3.17 | 4.12 | 5.249 | 2.591"]}, "host_crystal": {"primitive_cell_Å": ["3.1071 0.0000 0.0000", "-1.5536 2.6908 0.0000", "0.0000 0.0000 4.9789"], "supercell_matrix": [[-4, 0, 0], [1, -2, 2], [2, 5, 0]], "nearest_image_Å": 12.4, "means_over_directions_in_r²SCAN": {"optical_permittivity": 4.24, "static_permittivity": 8.23, "mean_longitudinal_optical_phonon_meV": 113}, "masses_of_one_band_and_valley_in_HSE06": {"electron": {"density_of_states": 0.3, "harmonic_mean": 0.3}, "hole": {"density_of_states": 1.6, "harmonic_mean": 0.64}}}, "run_times": ["HSE06 relaxation and search for lower electronic states in our DFT code, 3 runs (160 atoms): 22 to 42 s each on one H200.", "HSE06 in our DFT code: both charges' relaxations, the points of both curves, and the searches for lower electronic states (160 atoms): 179 s on one H200.", "HSE06 relaxation of the perfect supercell, and band edges in the primitive cell, in our DFT code (160 atoms): 16 s on one H200.", "HSE06 electron–phonon couplings with the band edges in our DFT code (160 atoms): 81 s on one H200.", "DD-r²SCAN in our DFT code: both charges' relaxations, the points of both curves, and the searches for lower electronic states (160 atoms): 231 s on one H200.", "DD-r²SCAN relaxation of the perfect supercell, and band edges in the primitive cell, in our DFT code (160 atoms): 17 s on one H200.", "HISS in our DFT code: both charges' relaxations, the points of both curves, and the searches for lower electronic states (160 atoms): 530 s on one H200.", "HISS relaxation of the perfect supercell, and band edges in the primitive cell, in our DFT code (160 atoms): 34 s on one H200.", "r²SCAN in our DFT code: both charges' relaxations, the points of both curves, and the searches for lower electronic states (160 atoms): 739 s on 32 vCPUs (Intel Xeon).", "r²SCAN relaxation of the perfect supercell, and band edges in the primitive cell, in our DFT code (160 atoms): 12 s on one H200."]}